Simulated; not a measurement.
{"formula": "CsKAs2P", "space_group": "Fmmm", "property": "electric field gradients and quadrupole couplings", "method": {"name": "r²SCAN+rVV10", "program": "dft", "known_error": "In our tests on 74 crystals, 83 quadrupole couplings of various elements lay typically 10% from the measured ones, and within 25% four times in five, though small ones can be far off."}, "notes": ["The gradients are for atoms at rest. Vzz is the tensor's principal value of largest size. A coupling is the size of eQVzz/h, for the isotope's tabulated quadrupole moment Q (Stone, IAEA, INDC(NDS)-0833, 2021)."], "caution": "Some of these results are doubtful; see the notes after them.", "values": {"sites": {"Cs": {"Vzz_1e21_V_per_m2": 7.03, "asymmetry": 0.56, "isotope": "133Cs", "quadrupole_coupling_size_MHz": 0.583, "highest_NQR_line_MHz": 0.121}, "K": {"Vzz_1e21_V_per_m2": 1.17, "asymmetry": 0.05, "isotope": "39K", "quadrupole_coupling_size_MHz": 1.71, "highest_NQR_line_MHz": 0.855}, "As": {"Vzz_1e21_V_per_m2": -19.7, "asymmetry": 0.61, "Vzz_axis": "along b", "isotope": "75As", "quadrupole_coupling_size_MHz": 148, "highest_NQR_line_MHz": 78.5}, "P": {"Vzz_1e21_V_per_m2": -7.24, "asymmetry": 0.9}}}, "structure": {"cell": {"a": 8.434, "b": 9.911, "c": 16.138}, "sites": [["Cs", "8f", 0.25, 0.25, 0.25], ["K", "8h", 0, 0.2462, 0], ["As", "16n", 0.237, 0, 0.4258], ["P", "8i", 0, 0, 0.3586]], "relaxed_in": "r²SCAN+rVV10", "starting_structure": "a calculated one from the Open Quantum Materials Database"}, "ground_state": {"method": "r²SCAN+rVV10", "program": "dft", "energy_above_hull_meV_per_atom": 19, "magnetic_order": "none"}, "notes_on_the_results": {"notes": ["By Löwdin's projections, As's p orbital along the axis of Vzz holds 1.50 electrons, and the two across it 1.06 each on average. These counts move charge from anions to cations, so they compare only between sites with like neighbours, and to about 0.03 electron. In our tests such counts followed large changes of a gradient, but not always those of about 10%.", "Where the asymmetry is near 1, Vzz's sign and axis say little.", "The remaining notes are on the crystal's structure and ground state.", "At its size, the gap in r²SCAN+rVV10 is typically 20 to 40% too narrow, by our tests, and can be under half the real one."]}, "run_times": {"this_property": ["r²SCAN+rVV10 single point with electric field gradients (10 atoms, 128 k-points): 26 s on 4 vCPUs (Intel Xeon).", "r²SCAN+rVV10 single point (10 atoms, 128 k-points): 34 s on 4 vCPUs (Intel Xeon).", "Together these used 4.0 vCPU-minutes."]}}